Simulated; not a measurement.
{"what": "Modifying a surface, as before an etch: H replaced by F, on 4H-SiC(0001), with one H on each top Si atom", "coverage": "6 exchanges in the cell, which is 6.1 per nm², or 1/2 for each (1×1) cell of the unreconstructed face", "series": "The coverage changes, through 1, 3, 6, 9 and 12 in the cell.", "method": "Plane-wave PAW DFT in our DFT code, with a smooth cutoff centred on 570 eV, a Γ-centred 3×3 mesh, a dipole correction, and Gaussian smearing of 0.02 eV, extrapolated to zero. Slabs and gases were relaxed in r²SCAN+rVV10. RPBE, rev-vdW-DF2 and HSE06 are single points on the r²SCAN+rVV10 structures and lattice, and of those only rev-vdW-DF2 has dispersion. The cell keeps the untreated lattice, so a modified layer can be strained. Energies have no zero-point, thermal or spin–orbit terms, and none is a barrier. Each slab's energy had a search for lower electronic states, spin-polarised ones included (a lighter one in HSE06). Each gas is the lowest of a few shapes, in each functional's own lowest spin, which needn't be the measured ground state.", "starting_surface": "C₄₈H₂₄Si₄₈, over 98.3 Å². The slab was cut from the bulk crystal, with 4 bilayers and an H-capped back. The lowest bilayer and its H are held. It ends on a hexagonally stacked bilayer, which is one of this polytype's two sorts of terrace.", "search": "Basin hopping with short anneals, on the learned potentials PET-MAD-XS and PET-MAD-S (1.6), which have no spin, tried 11,895 structures, with the added atoms on the surface, in its bonds and beneath it. The lowest structures with other added elements were also tried here, first on a learned potential. The surface's own atoms could move, but none was added or lost beyond the exchange, which fixes only the net composition. A structure didn't count if a molecule had come off (but for a hydride that hydrogen bonds hold), if two like added atoms had bonded, if one lay among the held atoms, or if it stood over 6 Å above the starting top. DFT calculated 4 of them and relaxed 4, with PET-MAD-S choosing the optimiser's steps. The lowest in this cell needn't be the real surface's form, nor one that it can reach.", "known_errors": "This kind's check against measurements passed for structures, and missed for energies and levels. In r²SCAN+rVV10, 25 bond lengths of adatoms on metals, Si and Ge were off by a mean 1.3% (0.03 Å), and the commonest site was right in all 30 layers, though for I on Ni(100) the lowest structure was a rebuilt one, and not the measured overlayer. It overbound H, O, Cl and I on metals by a mean 12% of the bond to the free atom (0.41 eV in 14 cases, against a mark of 8%), and by 28% in the four with a halogen. On those 14, rev-vdW-DF2 erred by 12% and RPBE by 5%. They take the lowest calculated coverage, which can be below the measured one. In r²SCAN+rVV10, eight changes of a work function, ionisation energy or electron affinity were off by a mean 38% (0.51 eV, against a mark of 25%), and 11 of 12 measured signs were right. The largest error was 87% (2.6 eV), for O on diamond, where the search found a rebuilt layer that the real surface needn't have. No binding energy was checked on a semiconductor. Against nine measured enthalpies of reactions among main-group gases, the bare electronic energies were off by a mean 2% (0.16 eV) in r²SCAN+rVV10, 8% in RPBE, 5% in rev-vdW-DF2 and 2% in HSE06. Against four of tungsten's fluorides, which also lack spin–orbit coupling, r²SCAN+rVV10 overbound by a mean 7% (0.9 eV). Removal energies haven't been checked against measurements, and aren't etch rates. They can jump by several eV between coverages, with how well the hole heals. Of about 1,600 whose remaining atoms another calculation also reached, a fifth were over 10% lower with the rest in its lowest known form. RPBE's removal energies can be far below the others'. In one test each on Si, TiN and HfO₂, relaxing the slabs in RPBE at its own volume raised them by 1, 5 and 19% (up to 0.65 eV), which closed under a fifth of that difference. A second search, twice as hard and from another seed, ended over 0.05 eV a cell above or below the first in 3 of 78 plain overlayers, and in 33 of 76 rebuilt layers. Those 33 differed by a median 3% of the mean reaction energy (0.04 eV), and four by over 10%. On the same structures and one k-point, VASP differed from our DFT code by a mean 0.7% in both 173 reaction energies (0.01 eV) and 100 removal energies (0.03 eV).", "lowest_structure_in_r²SCAN+rVV10": "The added atoms lie on the surface, and break none of its back bonds.", "reaction_energies_eV (negative is downhill)": [{"reaction": "H(surface) + HF(g) → F(surface) + H₂(g)", "mean_from_the_starting_surface": {"r²SCAN+rVV10": -1.38, "RPBE": -1.09, "rev-vdW-DF2": -1.26, "HSE06": -1.14}, "methods_on_its_sign": "they agree", "mean_from_3_to_6_in_the_cell": {"r²SCAN+rVV10": -1.37, "RPBE": -1.07, "rev-vdW-DF2": -1.24, "HSE06": -1.12}}, {"reaction": "H(surface) + 1/2 F₂(g) → F(surface) + 1/2 H₂(g)", "mean_from_the_starting_surface": {"r²SCAN+rVV10": -4.2, "RPBE": -3.79, "rev-vdW-DF2": -3.97, "HSE06": -4.05}, "methods_on_its_sign": "they agree"}], "taking_off_an_atom": {"about": "The energy to take one atom of the surface into the gas, alone or with ligands from within 5 Å. PET-MAD-S ranked up to 12 unlike atoms that have enough within that reach, mostly with only their own and the nearest others, and DFT relaxed what the easiest of those left behind. That had no further search, so each value is an upper bound on its reaction's energy in this cell. A lone atom was taken from a modified site. Bonds and moves are net changes, since a like atom can drop into the hole. Only these products were tried.", "from_this_surface": [{"leaves_as": "SiF(g)", "its_unpaired_electrons_in_r²SCAN+rVV10": 1, "energy_eV": {"r²SCAN+rVV10": 8.52, "RPBE": 7.23, "rev-vdW-DF2": 8.04, "HSE06": 8.17}, "methods_on_the_sign": "they agree", "bonds_cut": {"Si–F": 1, "C–Si": 3, "Si–H": 1}, "net_bonds_gained_by_the_rest": {"C–H": 1}, "its_ligands": "It had none of its 1 ligand, and took 1 from other atoms.", "atoms_tried": 2, "largest_move_of_the_rest_Å": 1.93}, {"leaves_as": "SiF₄(g)", "its_unpaired_electrons_in_r²SCAN+rVV10": 0, "energy_eV": {"r²SCAN+rVV10": 9.35, "RPBE": 7.86, "rev-vdW-DF2": 8.97, "HSE06": 8.82}, "methods_on_the_sign": "they agree", "bonds_cut": {"Si–F": 4, "C–Si": 3, "Si–H": 1}, "net_bonds_gained_by_the_rest": {"C–H": 1}, "its_ligands": "It had none of its 4 ligands, and took 4 from other atoms.", "atoms_tried": 1, "largest_move_of_the_rest_Å": 1.94}, {"leaves_as": "CF₄(g)", "its_unpaired_electrons_in_r²SCAN+rVV10": 0, "energy_eV": {"r²SCAN+rVV10": 16.53, "RPBE": 14.28, "rev-vdW-DF2": 15.58, "HSE06": 15.71}, "methods_on_the_sign": "they agree", "bonds_cut": {"Si–F": 4, "C–Si": 4}, "net_bonds_gained_by_the_rest": {"Si–Si": 3, "C–Si": -1}, "its_ligands": "It had none of its 4 ligands, and took 4 from other atoms.", "atoms_tried": 1, "largest_move_of_the_rest_Å": 0.97}], "from_the_starting_surface": [{"leaves_as": "SiH(g)", "its_unpaired_electrons_in_r²SCAN+rVV10": 1, "energy_eV": {"r²SCAN+rVV10": 8.94, "RPBE": 7.86, "rev-vdW-DF2": 8.6, "HSE06": 8.72}, "methods_on_the_sign": "they agree", "bonds_cut": {"C–Si": 3, "Si–H": 2}, "net_bonds_gained_by_the_rest": {"C–H": 1}, "its_ligands": "It had 1 of its 1 ligand, but by the net change it left 1 of those behind, and took 1 from other atoms.", "atoms_tried": 1, "largest_move_of_the_rest_Å": 1.93}]}, "the_modified_layer": {"about": "All in r²SCAN+rVV10, as means over each group. For the surface's own atoms, two numbers are the values before and after the modification. Bonds are judged by distance. A back bond joins two of the starting surface's atoms, other than H and terminal groups, and counts as broken once it's 25% longer or another atom has gone into it. ICOHP (more negative for a stronger covalent bond, and not a bond energy) and the bond order ICOBI come from our DFT code's own, still provisional projection, and compare only between bonds of the same elements. Bader's charges are left out where their basins are in doubt. Löwdin's depend on the projection, and show only trends.", "added_atoms": [{"atoms": "6 F, bonded to 1 Si", "height_over_those_Å": 1.59, "Bader_charge_e": -0.87, "Löwdin_charge_e": -0.46, "F–Si": {"length_Å": 1.595, "ICOHP_eV": -8.8, "ICOBI": 0.67}}], "lowest_and_highest_added_atom_over_the_starting_top_Å": [0.07, 0.07], "mean_distance_to_the_nearest_like_added_atom_Å": {"F": 3.07}, "the_surface's_atoms": [{"atoms": "6 Si, bonded to 1 F of the added atoms", "rise_Å": -0.03, "Bader_charge_e": [2.87, 3.05], "change_of_Löwdin_charge_e": 0.44, "back_bonds_an_atom": {"before": 3.0, "kept": 3.0}, "kept_back_bonds": {"to": "C", "length_Å": [1.879, 1.868], "ICOHP_eV": [-7.02, -7.36], "ICOBI": [0.842, 0.812]}}], "broken_back_bonds_in_the_cell": 0}, "levels_eV": {"about": "The edges are the highest filled and lowest empty levels on the mesh, from the vacuum over the top face. The whole slab's are often states of its untreated back, so the upper half's take only levels with a third or more of their weight above about the starting slab's middle, and can jump by 1 eV or more as a level crosses that share. They are a thin slab's, which may be surface states, and aren't the bulk's ionisation energy or electron affinity.", "edges": {"r²SCAN+rVV10": {"before": {"whole_slab": [-6.13, -3.29], "upper_half": [-6.39, -3.29]}, "after": {"whole_slab": [-7.26, -4.48], "upper_half": [-7.51, -4.48]}}, "HSE06": {"before": {"whole_slab": [-6.5, -3.08], "upper_half": [-6.76, -3.08]}, "after": {"whole_slab": [-7.72, -4.36], "upper_half": [-7.98, -4.36]}}}, "rise_of_the_vacuum_level_over_the_held_atoms'_potential": {"r²SCAN+rVV10": 1.13, "RPBE": 1.08, "rev-vdW-DF2": 1.1, "HSE06": 1.23}}, "other_structures": {"others_that_r²SCAN+rVV10_relaxed_to_within_0.01_to_0.2_eV_a_cell": 1, "some_with_other_sites_or_bonds (which needn't be the next lowest)": [{"r²SCAN+rVV10_energy_above_this_one_eV_a_cell": 2.05, "added_atoms": "6 F bonded to 1 Si. Broken bonds of the surface's own: 1. New ones: 1."}]}, "structure": {"about": "Relaxed in r²SCAN+rVV10, in Cartesian Å, and without its 72 deepest atoms.", "cell": [[10.652, 0.0, 0.0], [-5.326, 9.225, 0.0], [0.0, 0.0, 30.0]], "added": ["F -2.66 7.68 12.84", "F 2.66 4.61 12.84", "F 0.00 9.22 12.84", "F 7.99 1.53 12.84", "F 5.33 6.14 12.84", "F 0.00 3.07 12.84"], "others": ["H 2.66 7.69 12.77", "H 7.99 4.61 12.77", "H 5.32 3.08 12.77", "H 10.65 0.00 12.77", "H 2.66 1.54 12.77", "H 0.00 6.15 12.77", "Si 7.99 4.61 11.29", "Si 0.00 6.15 11.29", "Si 2.66 7.68 11.29", "Si 5.33 9.22 11.29", "Si 2.66 1.53 11.29", "Si 5.33 3.07 11.29", "Si -2.66 7.69 11.24", "Si 2.66 4.61 11.24", "Si 5.32 6.15 11.24", "Si 0.00 3.08 11.24", "Si 5.32 0.00 11.24", "Si 7.99 1.54 11.24", "C 1.78 6.15 10.66", "C 4.44 1.53 10.66", "C 7.10 3.07 10.66", "C -0.89 4.61 10.66", "C 4.44 7.68 10.66", "C -3.55 9.22 10.66", "C -0.89 7.69 10.66", "C 7.10 6.15 10.66", "C 7.10 0.00 10.66", "C 4.44 4.61 10.66", "C 1.77 3.08 10.66", "C 9.76 1.54 10.66", "Si -0.89 4.61 8.77", "Si 4.44 7.69 8.77", "Si 1.77 0.00 8.77", "Si 1.77 6.15 8.77", "Si 4.44 1.54 8.77", "Si 7.10 3.08 8.77", "Si 1.78 9.22 8.76", "Si -0.89 7.69 8.76", "Si 4.44 4.61 8.76", "Si 7.10 6.15 8.76", "Si 1.78 3.07 8.76", "Si 9.77 1.54 8.76"]}, "run_times": ["r²SCAN+rVV10 relaxation of the starting surface in our DFT code, with other functionals' single points (120 atoms): 1,669 s on 16 vCPUs (Intel Xeon).", "r²SCAN+rVV10 relaxations of a gas in our DFT code, with other functionals' single points, 7 runs (2 to 5 atoms): 29 to 1,851 s each on 8 vCPUs (AMD EPYC).", "r²SCAN+rVV10 relaxations with the treatment undone, in our DFT code (120 atoms): 339 s on 16 vCPUs (Intel Xeon).", "r²SCAN+rVV10 relaxations of the surfaces that products leave behind, in our DFT code, with other functionals' single points, 4 runs (115 to 118 atoms): 731 to 6,410 s each on 16 vCPUs (AMD EPYC, Intel Xeon).", "HSE06 single points in our DFT code, from r²SCAN+rVV10's states (120 atoms): 1,717 s on 32 vCPUs (Intel Xeon).", "HSE06 single points in our DFT code, from r²SCAN+rVV10's states, 3 runs (118 to 120 atoms): 40 to 100 s each on one H100.", "basin hopping on the learned potentials PET-MAD-XS and PET-MAD-S (1.6), 2 runs (120 atoms): 1,210 to 1,716 s each on 16 vCPUs (AMD EPYC, Intel Xeon).", "r²SCAN+rVV10 relaxations of a coverage's candidates in our DFT code, with other functionals' single points, 2 runs (120 atoms): 528 to 2,237 s each on 16 vCPUs (AMD EPYC, Intel Xeon).", "relaxations with a learned potential, and not DFT (120 atoms): 1 s on one shared H100."]}